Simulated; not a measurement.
{"material": "amorphous CaO on 4H-SiC", "family": "amorphous insulators on GaN and silicon carbide", "design": {"channel": "4H-SiC", "host": "Ca", "guest": null, "share": 0.2, "nitrogen": 0}, "what": "one cell of amorphous CaO", "formula": "Ca56O56", "method": "Quenched from the melt with the learned potential PET-MAD, which also gave the vibrations, and relaxed with its cell in r²SCAN (our DFT code). The gap with vibrations is from one snapshot, so its difference from the gap at rest is noisy. A gap is at Γ. It passes over one filled level for every 20 anions, and up to as many empty ones that are spread over fewer than ten atoms. Our DFT code is version 0.2.0, and VASP is version 6.6.1, in our patched build r10. PET-MAD gives forces in two ways, as the gradient of its energy and by a quicker direct prediction, which needn't agree with it. This cell was quenched with the gradient, and the glasses in the method's own check against measurements with the direct forces. The optical permittivity is from r²SCAN in VASP.", "check_against_measurements": {"summary": "Barriers for holes were compared with 18 photoemission values from three groups, mostly of simple oxides on GaN. A change of insulator within one group's values was 0.63 eV off, against 1.03 eV for predicting no change, but among the metal oxides alone it was hardly better than predicting no change. Barriers for electrons failed the same check (1.6 eV off, no better than no change), and oxynitrides, the interface's own dipole and the other properties are unchecked.", "properties": {"barrier for holes": {"bar": "missed, with an error in a change of 0.63 eV, where 0.5 was allowed and predicting no change gives 1.03", "least_change_taken_as_resolved": "0.65 eV"}}, "failed": {"barrier for electrons": "an error in a change of 1.63 eV, against a bar of 0.50 and 1.60 for predicting no change"}}, "known_limit": "Against 12 measured cases on GaN and SiC, ten of this method's conduction edges were within about 0.8 eV, as often high as low. MgO's was about 3 eV too low, and that of an oxide of Al and Ti 1.5 eV too high. So a change in the barrier for electrons between insulators was no better than predicting none.", "caveats": ["By our own rule, a cell is partly crystallised if its cations' strongest Bragg peak is over half a perfect crystal's. Glassy ones have 0.15 to 0.4 of it, and some lie between.", "The hybrid's gaps of these glasses can miss those of real films by about 2 eV either way. Silica's is 9.9 eV against a measured 8.9 (Afanas'ev and Stesmans, 2000), and MgO's barriers on GaN are 2.3 eV for holes and 0.1 for electrons, against a measured 1.2 and 2.8 (Supardan and colleagues, 2019)."], "quench_ps": 13.8, "partly_crystallised": false, "density_g_cm3": 2.93, "optical_permittivity_zz": 3.36, "gap_ev": {"r2scan": 3.182, "hse06": 4.121, "dielectric_dependent_pbe0": 5.255, "dielectric_dependent_pbe0_with_vibrations": 4.998}, "cations": {"Ca": {"anions_around": 5.018, "median_bond_angstrom": 2.339}}, "largest_force_left_ev_angstrom": 0.061, "structure_from_learned_potential": {"lattice_angstrom": [[12.108, 0.0, 0.0], [0.0, 12.108, 0.0], [0.0, 0.0, 12.108]], "sites_fractional": [["O", 0.6629, 0.9729, 0.4798], ["O", 0.6659, 0.9999, 0.1736], ["Ca", 0.6542, 0.0943, 0.338], ["Ca", 0.0968, 0.5354, 0.2933], ["Ca", 0.3331, 0.7704, 0.718], ["O", 0.3468, 0.1284, 0.4631], ["O", 0.5137, 0.4485, 0.3233], ["Ca", 0.8901, 0.6574, 0.5796], ["Ca", 0.8119, 0.3335, 0.0992], ["O", 0.0957, 0.0511, 0.5621], ["Ca", 0.4024, 0.5155, 0.7207], ["O", 0.4884, 0.6765, 0.6802], ["Ca", 0.755, 0.1895, 0.8529], ["Ca", 0.2762, 0.0023, 0.5887], ["Ca", 0.1408, 0.6033, 0.7527], ["Ca", 0.219, 0.2898, 0.734], ["Ca", 0.8937, 0.6926, 0.8462], ["O", 0.5957, 0.1788, 0.7326], ["Ca", 0.5028, 0.288, 0.8531], ["O", 0.3183, 0.9192, 0.8443], ["Ca", 0.3572, 0.0784, 0.2885], ["O", 0.0896, 0.3248, 0.5949], ["Ca", 0.3832, 0.9285, 0.0268], ["Ca", 0.0209, 0.9679, 0.4073], ["O", 0.016, 0.5853, 0.4558], ["O", 0.4455, 0.1119, 0.9686], ["O", 0.5967, 0.2429, 0.478], ["Ca", 0.3484, 0.5093, 0.237], ["O", 0.468, 0.2139, 0.2165], ["O", 0.1782, 0.456, 0.1354], ["O", 0.7277, 0.48, 0.2119], ["O", 0.1078, 0.4113, 0.882], ["Ca", 0.776, 0.8605, 0.3866], ["O", 0.7383, 0.7276, 0.2502], ["Ca", 0.1873, 0.7913, 0.911], ["Ca", 0.2167, 0.456, 0.5121], ["Ca", 0.7799, 0.6173, 0.0953], ["O", 0.5192, 0.8198, 0.9866], ["O", 0.8585, 0.02, 0.3335], ["O", 0.8394, 0.071, 0.7295], ["O", 0.6437, 0.2985, 0.9909], ["Ca", 0.5693, 0.3896, 0.1513], ["Ca", 0.4691, 0.639, 0.0155], ["Ca", 0.6955, 0.3652, 0.3701], ["O", 0.2501, 0.3539, 0.3552], ["Ca", 0.5381, 0.8593, 0.5527], ["Ca", 0.262, 0.0934, 0.8766], ["Ca", 0.3978, 0.6641, 0.4905], ["Ca", 0.8407, 0.0477, 0.1516], ["O", 0.9158, 0.8393, 0.5293], ["Ca", 0.9076, 0.2004, 0.3523], ["O", 0.7689, 0.498, 0.4955], ["O", 0.9168, 0.8651, 0.8108], ["O", 0.6, 0.9084, 0.7213], ["Ca", 0.6926, 0.3459, 0.6253], ["Ca", 0.4522, 0.2123, 0.6038], ["Ca", 0.9476, 0.017, 0.9027], ["O", 0.7518, 0.7019, 0.711], ["Ca", 0.9455, 0.4098, 0.5083], ["O", 0.582, 0.7046, 0.4628], ["O", 0.885, 0.181, 0.0027], ["Ca", 0.0373, 0.7827, 0.1319], ["O", 0.4221, 0.4494, 0.0677], ["Ca", 0.5842, 0.1353, 0.0906], ["O", 0.9787, 0.9517, 0.0769], ["O", 0.9664, 0.6169, 0.1852], ["O", 0.1468, 0.7828, 0.705], ["O", 0.8021, 0.3344, 0.7648], ["Ca", 0.0642, 0.2449, 0.9655], ["O", 0.1944, 0.1674, 0.0804], ["Ca", 0.6383, 0.601, 0.6073], ["Ca", 0.0259, 0.9071, 0.6714], ["Ca", 0.1326, 0.2949, 0.2283], ["Ca", 0.711, 0.1105, 0.5917], ["O", 0.9777, 0.3767, 0.3176], ["O", 0.4525, 0.6738, 0.1982], ["Ca", 0.3548, 0.2571, 0.0632], ["Ca", 0.5787, 0.8386, 0.1652], ["O", 0.5736, 0.4396, 0.7372], ["Ca", 0.5964, 0.6169, 0.3049], ["O", 0.1266, 0.8506, 0.3122], ["Ca", 0.0323, 0.5271, 0.0354], ["O", 0.9654, 0.5763, 0.7185], ["O", 0.0454, 0.687, 0.9576], ["O", 0.217, 0.8522, 0.0828], ["Ca", 0.9453, 0.4257, 0.8071], ["Ca", 0.7807, 0.8889, 0.6865], ["O", 0.3464, 0.8372, 0.5368], ["Ca", 0.6952, 0.4613, 0.8801], ["O", 0.3056, 0.625, 0.8664], ["O", 0.2566, 0.6227, 0.3634], ["Ca", 0.1743, 0.2038, 0.4669], ["O", 0.863, 0.4794, 0.9746], ["O", 0.749, 0.2292, 0.2422], ["Ca", 0.9745, 0.1757, 0.6561], ["O", 0.0851, 0.1385, 0.8222], ["Ca", 0.1504, 0.7275, 0.4831], ["Ca", 0.5997, 0.7517, 0.826], ["Ca", 0.8557, 0.5736, 0.3236], ["O", 0.4162, 0.9321, 0.2141], ["Ca", 0.4885, 0.022, 0.8022], ["Ca", 0.2993, 0.7892, 0.2466], ["Ca", 0.2663, 0.4684, 0.9648], ["O", 0.3237, 0.3093, 0.8856], ["O", 0.3447, 0.3634, 0.6083], ["O", 0.0932, 0.1295, 0.3137], ["Ca", 0.1284, 0.0078, 0.1634], ["O", 0.8435, 0.244, 0.5212], ["O", 0.2651, 0.6, 0.6112], ["O", 0.3417, 0.1223, 0.7153], ["O", 0.6495, 0.6178, 0.9628], ["Ca", 0.4293, 0.3031, 0.3878]]}, "structure_after_r2scan": {"lattice_angstrom": [[12.377, -0.272, 0.004], [-0.272, 12.06, 0.059], [0.004, 0.059, 11.929]], "sites_fractional": [["O", 0.658, 0.9741, 0.4789], ["O", 0.6675, 0.0095, 0.1658], ["Ca", 0.663, 0.0983, 0.337], ["Ca", 0.0879, 0.5484, 0.2961], ["Ca", 0.3337, 0.7575, 0.7202], ["O", 0.3479, 0.12, 0.4574], ["O", 0.5156, 0.4548, 0.3197], ["Ca", 0.8834, 0.6532, 0.5847], ["Ca", 0.8033, 0.3391, 0.0912], ["O", 0.099, 0.0445, 0.5606], ["Ca", 0.4004, 0.4961, 0.7262], ["O", 0.4861, 0.6675, 0.687], ["Ca", 0.7521, 0.1871, 0.8519], ["Ca", 0.2765, 0.9913, 0.5838], ["Ca", 0.1391, 0.5954, 0.7527], ["Ca", 0.2332, 0.2752, 0.721], ["Ca", 0.9007, 0.6812, 0.8483], ["O", 0.5971, 0.1683, 0.7286], ["Ca", 0.5087, 0.2829, 0.8408], ["O", 0.3221, 0.9118, 0.8414], ["Ca", 0.365, 0.0853, 0.2794], ["O", 0.0995, 0.3191, 0.5916], ["Ca", 0.3859, 0.9272, 0.0271], ["Ca", 0.0161, 0.9659, 0.4054], ["O", 0.006, 0.5983, 0.4569], ["O", 0.4405, 0.1143, 0.9621], ["O", 0.6028, 0.2404, 0.4716], ["Ca", 0.3407, 0.5091, 0.2416], ["O", 0.4725, 0.2239, 0.2074], ["O", 0.1715, 0.4733, 0.143], ["O", 0.7296, 0.4844, 0.2106], ["O", 0.0951, 0.4078, 0.901], ["Ca", 0.77, 0.8642, 0.393], ["O", 0.7354, 0.7357, 0.25], ["Ca", 0.1917, 0.7868, 0.9143], ["Ca", 0.2253, 0.4468, 0.5042], ["Ca", 0.7732, 0.6238, 0.0945], ["O", 0.5195, 0.8229, 0.9858], ["O", 0.8557, 0.0235, 0.3382], ["O", 0.8403, 0.0687, 0.7357], ["O", 0.6388, 0.3039, 0.9884], ["Ca", 0.5646, 0.414, 0.1359], ["Ca", 0.4537, 0.6428, 0.0213], ["Ca", 0.6949, 0.3704, 0.3604], ["O", 0.2637, 0.3464, 0.3473], ["Ca", 0.5379, 0.8564, 0.5558], ["Ca", 0.2618, 0.0793, 0.8743], ["Ca", 0.3982, 0.6568, 0.495], ["Ca", 0.8423, 0.0561, 0.1533], ["O", 0.9005, 0.841, 0.5377], ["Ca", 0.9133, 0.207, 0.3568], ["O", 0.7688, 0.4997, 0.4966], ["O", 0.9197, 0.8583, 0.8131], ["O", 0.6039, 0.9011, 0.726], ["Ca", 0.6993, 0.3464, 0.6169], ["Ca", 0.4595, 0.2008, 0.5946], ["Ca", 0.944, 0.015, 0.9004], ["O", 0.7481, 0.6863, 0.7281], ["Ca", 0.9539, 0.4151, 0.5151], ["O", 0.5818, 0.7043, 0.4666], ["O", 0.8837, 0.1894, 0.9967], ["Ca", 0.0371, 0.789, 0.1317], ["O", 0.4063, 0.4544, 0.073], ["Ca", 0.5798, 0.142, 0.0866], ["O", 0.98, 0.961, 0.0806], ["O", 0.9585, 0.625, 0.1865], ["O", 0.1484, 0.7762, 0.691], ["O", 0.7898, 0.3403, 0.7704], ["Ca", 0.0655, 0.2349, 0.9662], ["O", 0.2013, 0.1749, 0.0779], ["Ca", 0.6322, 0.5952, 0.6099], ["Ca", 0.0283, 0.8995, 0.6716], ["Ca", 0.1366, 0.3031, 0.2272], ["Ca", 0.7161, 0.1075, 0.5937], ["O", 0.9992, 0.3785, 0.3317], ["O", 0.446, 0.6816, 0.206], ["Ca", 0.3611, 0.2639, 0.0518], ["Ca", 0.5784, 0.8458, 0.1658], ["O", 0.5736, 0.435, 0.7249], ["Ca", 0.5923, 0.6239, 0.3046], ["O", 0.1271, 0.8524, 0.3163], ["Ca", 0.0248, 0.5297, 0.0416], ["O", 0.9665, 0.5651, 0.7157], ["O", 0.0469, 0.6889, 0.9598], ["O", 0.2175, 0.8599, 0.0848], ["Ca", 0.9393, 0.4182, 0.8166], ["Ca", 0.7822, 0.8819, 0.6951], ["O", 0.3502, 0.8289, 0.536], ["Ca", 0.6923, 0.4718, 0.8696], ["O", 0.2958, 0.6314, 0.8751], ["O", 0.254, 0.6181, 0.3726], ["Ca", 0.1817, 0.1972, 0.4604], ["O", 0.8552, 0.5004, 0.967], ["O", 0.7649, 0.2342, 0.2436], ["Ca", 0.9832, 0.1675, 0.6523], ["O", 0.0901, 0.128, 0.8202], ["Ca", 0.1543, 0.7228, 0.4926], ["Ca", 0.596, 0.7437, 0.8314], ["Ca", 0.8496, 0.5922, 0.3284], ["O", 0.4217, 0.9367, 0.2128], ["Ca", 0.4906, 0.0139, 0.8018], ["Ca", 0.2992, 0.7945, 0.2547], ["Ca", 0.2562, 0.4711, 0.9681], ["O", 0.3379, 0.3394, 0.8621], ["O", 0.3548, 0.3518, 0.5895], ["O", 0.0872, 0.1316, 0.311], ["Ca", 0.1307, 0.0147, 0.1655], ["O", 0.851, 0.2444, 0.5303], ["O", 0.267, 0.5847, 0.6199], ["O", 0.3431, 0.1177, 0.713], ["O", 0.6248, 0.5999, 0.9825], ["Ca", 0.4352, 0.3069, 0.386]]}, "run_times": ["r²SCAN and HSE06 on the channel's crystal in our DFT code (8 atoms): 8 s on 16 vCPUs (Intel Xeon).", "melt and quench of the insulator on the channel with PET-MAD, 10 runs (284 atoms): 600 to 3,701 s each on 16 vCPUs (AMD EPYC, Intel Xeon).", "r²SCAN relaxation of the stack in our DFT code, 10 runs (380 atoms): 339 to 918 s each on 16 vCPUs (AMD EPYC, Intel Xeon).", "melt, quench and vibrations of the glass with PET-MAD, on its energy's gradient, 6 runs (112 atoms): 2,857 to 2,943 s each on 4 vCPUs (AMD EPYC).", "r²SCAN relaxation of the glass in our DFT code, 6 runs (112 atoms): 102 to 581 s each on 16 vCPUs (AMD EPYC, Intel Xeon).", "levels of the glass in our DFT code, once with HSE06 and twice with dielectric-dependent PBE0, 6 runs (112 atoms): 280 to 497 s each on 16 vCPUs (AMD EPYC)."]}